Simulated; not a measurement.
{"property": "formation energy and charge levels of a defect in a 2D semiconductor or insulator", "host": "monolayer MoSe₂ (2H)", "formula": "MoSe2", "defect": "S on a site of Se", "symbol": "S_Se", "series": ["Atoms on a site of Se, in monolayer MoSe₂, with what is put in changing", "Monolayers with S on the site of an anion, with the host changing"], "method": "Plane-wave PAW DFT in our DFT code, on a free-standing monolayer that repeats only in its plane, with no symmetry and no vibrations. r²SCAN+rVV10 made 51 rough relaxations in a cell of 48 sites at one k-point, from different sites, remade bonds, random moves and net spins, and from the lowest neutral shapes among 120 relaxations in the learned potential PET-MAD and in another. r²SCAN+rVV10 relaxed the lowest few at each charge in the main cell of 108 sites at Γ, and HSE06, which has no dispersion here, relaxed the lowest few of those, and each charge's shape at the next. r²SCAN+rVV10 also tried HSE06's lowest. rev-vdW-DF2 relaxed only r²SCAN+rVV10's lowest, or failing that HSE06's. Each of these three functionals has its own lattice, which is held. Forces were brought under 0.025 eV/Å. The charges from −2 to +2 were tried. The screened hybrid is a single point on HSE06's structure. It is r²SCAN with a share of exact exchange that follows the sheet's calculated screening, from 6% at short range to 100% at long range. Spin–orbit coupling is only in the values that name it, which are single points with any moment along the normal. Each listed charge's lowest state in the main cell was tested by our DFT code's search for lower electronic states. A charged cell is corrected to a lone defect by our own form of the dielectric-slab correction (after Komsa and others, Phys. Rev. X 4, 031044), with r²SCAN+rVV10's static polarisabilities and the far atoms' potentials. The large cell has 243 sites.", "lab_check_and_known_error": "This kind missed its lab check for levels, sites and ionisation energies, and passed it for the type of doping. The levels were measured by tunnelling in Mo and W dichalcogenides on substrates, while these sheets are free, and are themselves uncertain by 0.1 to 0.35 eV. With spin–orbit shifts added, HSE06's one-electron levels missed 21 measured depths by 0.30 eV on average (14% of the gap, against a mark of 10%), mostly by being shallower, and ordered 87% of clearly different pairs rightly. Its charge transition levels missed 12 by 0.29 eV (15%), the screened hybrid's by 0.27 (14%), and both ordered only 55% rightly. HSE06 had the measured type of doping in 24 of 26 cases, and the site, shape or spin in 10 of 14, some of them measured on thicker crystals, and two hosts' ionisation energies missed by 3% on average. Before doubtful measurements were set aside those were 25 of 29, 10 of 15 and, for three hosts, 6%. No formation energy was checked against a measurement. In r²SCAN+rVV10, and mostly in Mo and W dichalcogenides, a cell about twice as large moved formation energies and levels by 0.02 eV on average (under 1% of the mean energy or gap), though a shallow carrier's can move by 0.2. In that functional VASP repeated 49 formation energies to 0.02 eV on average (0.7% of their mean size), and 99 levels to under 0.01 eV (0.3% of the gap). In 59 cases from across this kind, a search with three times the starts found an HSE06 state that was over 0.1 eV lower (4% of a typical gap) at 10 of 195 charges, by up to 0.85 eV, though at none in a Mo or W dichalcogenide.", "definitions": "A defect counts as named while its guests stay near their sites and no other atom leaves its own by most of a bond. Other defects of the same atoms, such as swaps, weren't searched in full. Charge transition levels are thermodynamic, between the lowest shapes and spins found at each charge, and include the weakly screened energy of charging a sheet in vacuum. Of the band gaps, only the screened hybrid's and G₀W₀'s have that energy too, so a level just beyond another method's edge (a negative depth) can be inside a free sheet's gap. The screened hybrid's depths can be a few tenths of an eV too large, as its gap is mostly wider than G₀W₀'s and lacks spin–orbit coupling. A substrate or a dielectric would narrow the gap, and make donors and acceptors shallower. A carrier spreads over the cell if its mean weight on the outer half of the atoms is over 60% of that on all. A charge that is only such a carrier isn't counted, and a method that doesn't hold a charge has no value for its levels. A defect that is positive at mid-gap acts as a donor, and one that is negative as an acceptor, while a neutral one may still be a deep trap. There two charges are given where a level lies within 0.1 eV, and a neutral defect's spread carrier counts as given up. The screening length is 2π times the in-plane polarisability. One-electron levels are Kohn–Sham eigenvalues above that method's valence band, aligned by the far atoms with no charge correction. They're among the ten bands on either side of the last filled one, less those that spread over the cell. Without spin or spin–orbit coupling each holds two electrons. HSE06's solid reservoirs have r²SCAN+rVV10's cells, which are scaled to its own minimum unless they hold layers, chains or molecules. In a limit that is rich in one of the host's elements, the monolayer sets the other's, and no further compound is considered. A method in which the monolayer is unstable against its elements has no such limits. Heights count from the bent sheet, and nearest atoms are in Å from the defect's middle, with z along the normal. Moments are Hirshfeld's. A small v is a vacancy.", "notes": ["At the charge +2, r²SCAN+rVV10 didn't hold a further hole at the defect.", "At the charge +1, r²SCAN+rVV10 didn't hold a further hole at the defect.", "At the charge -1, HSE06 didn't hold a further electron at the defect.", "At the charge -2, r²SCAN+rVV10 didn't hold a further electron at the defect."], "host_values": {"lattice_constants_Å": {"HSE06": [3.281], "r²SCAN+rVV10": [3.304], "rev-vdW-DF2": [3.304]}, "bonds_in_HSE06_Å": {"Mo–Se": [2.51]}, "band_gap_eV": {"HSE06": 1.98, "screened hybrid": 2.44, "r²SCAN+rVV10": 1.57, "rev-vdW-DF2": 1.49, "r²SCAN+rVV10 with spin–orbit coupling": 1.46, "G₀W₀ from r²SCAN, on HSE06's structure": 2.18}, "valence_band_from_the_vacuum_eV": {"HSE06": -5.72, "screened hybrid": -5.99, "r²SCAN+rVV10": -5.58, "rev-vdW-DF2": -5.53, "r²SCAN+rVV10 with spin–orbit coupling": -5.48}, "static_screening_length_in_r²SCAN+rVV10_Å": 49.5, "carriers_trapped_by_the_perfect_sheet": {"about": "In the same cells and methods, the sheet with no defect was searched for a pair of holes or of electrons that traps itself, from joined atoms and broken bonds, and in HSE06 for a single carrier, from a few distortions. A positive depth means that they are lower trapped than in the band, and a negative one that the state is metastable. No barrier to trapping was calculated, and none of this was checked against a measurement.", "states": [{"carriers": "an electron", "structure_in_HSE06": "No bond is made or broken. The largest moment is 0.53 μB, on Mo.", "transition": "(0/-1)", "below_the_conduction_band_eV": {"HSE06": -0.29, "screened hybrid": -0.07}}]}, "formation_energy_eV_per_formula_unit": {"HSE06": -2.31, "r²SCAN+rVV10": -2.05, "rev-vdW-DF2": -1.85}}, "formation_energy_when_neutral_eV": {"from α-S and solid Se (P3_121)": {"HSE06": -0.3, "r²SCAN+rVV10": -0.36, "rev-vdW-DF2": -0.42, "r²SCAN+rVV10 in the large cell": -0.36}, "on the two limits": "They are lower bounds, since a guest's own compounds with the host's elements may form first, which can raise them by several eV.", "Mo-rich, with S from α-S": {"HSE06": -1.46, "r²SCAN+rVV10": -1.39, "rev-vdW-DF2": -1.34}, "Se-rich, with S from α-S": {"HSE06": -0.3, "r²SCAN+rVV10": -0.36, "rev-vdW-DF2": -0.42}}, "charge_with_the_Fermi_level_at_mid_gap": {"HSE06": "0", "screened hybrid": "0", "r²SCAN+rVV10": "0", "rev-vdW-DF2": "0"}, "charges_stable_within_the_gap": {"HSE06": [0], "screened hybrid": [0]}, "charge_transition_levels": [], "agreement_of_the_methods": "HSE06, r²SCAN+rVV10 and rev-vdW-DF2 agree on the sign of the formation energy from the elements, and span 0.12 eV, or 29% of the largest. HSE06, screened hybrid, r²SCAN+rVV10 and rev-vdW-DF2 agree on its charge at mid-gap.", "states": [{"charge": 0, "method": "HSE06", "net_spin_μB": 0, "structure": "One S lies 0.17 Å inwards from a site of Se, with 3 Mo at 2.39 Å.", "Bader_charges_e": ["S -0.72"], "one_electron_levels_in_the_gap_eV": {"HSE06": [], "r²SCAN+rVV10 with spin–orbit coupling": []}, "nearest_atoms": ["S 0.00 0.00 1.45", "Mo 0.00 -1.87 -0.04", "Mo -1.62 0.93 -0.04", "Mo 1.62 0.93 -0.04", "Se 0.00 0.00 -1.72", "Se 1.63 -2.82 1.63", "Se 3.26 0.00 1.63", "Se 1.63 2.82 1.63", "Se -3.26 0.00 1.63", "Se -1.63 2.82 1.63", "Se -1.63 -2.82 1.63"]}], "run_times": ["r²SCAN+rVV10 single point in our DFT code (48 atoms): 16 s on 4 vCPUs (AMD EPYC).", "r²SCAN+rVV10 rough relaxations of the search, up to eight in turn, in our DFT code, 14 runs (48 atoms): 51 to 1,857 s each on 4 vCPUs (AMD EPYC, Intel Xeon).", "relaxations with a learned potential, and not DFT (48 atoms): 8 s on one shared H100.", "relaxations with the learned potential PET-MAD, and not DFT (48 atoms): 54 s on 16 vCPUs (Intel Xeon).", "r²SCAN+rVV10 single point in our DFT code, 3 runs (108 atoms): 36 to 37 s each on 16 vCPUs (AMD EPYC).", "r²SCAN+rVV10 relaxation in our DFT code, 8 runs (108 atoms): 48 to 166 s each on 16 vCPUs (AMD EPYC, Intel Xeon).", "HSE06 single point in our DFT code (108 atoms): 18 s on one H200.", "HSE06 relaxation in our DFT code (108 atoms): 13 s on one H200.", "HSE06 relaxation in our DFT code (108 atoms): 35 s on one H100.", "HSE06 search for a lower electronic state in our DFT code (108 atoms): 55 s on one H100.", "r²SCAN+rVV10 search for a lower electronic state in our DFT code (108 atoms): 303 s on 16 vCPUs (AMD EPYC).", "screened hybrid single point in our DFT code (108 atoms): 23 s on one H200.", "screened hybrid single point with a search for a lower electronic state in our DFT code (108 atoms): 46 s on one H200.", "rev-vdW-DF2 single point in our DFT code (108 atoms): 30 s on 16 vCPUs (AMD EPYC).", "rev-vdW-DF2 relaxation with a search for a lower electronic state in our DFT code (108 atoms): 47 s on 16 vCPUs (AMD EPYC).", "r²SCAN+rVV10 spin–orbit single point in our DFT code (108 atoms): 14 s on one H200.", "r²SCAN+rVV10 spin–orbit single point with a search for a lower electronic state in our DFT code (108 atoms): 24 s on one H200.", "r²SCAN+rVV10 single point in our DFT code (243 atoms): 17 s on one H200.", "r²SCAN+rVV10 relaxation in our DFT code (243 atoms): 13 s on one H200."]}